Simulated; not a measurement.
{"material": "amorphous Si₄₉B₃₆Ti₁₅ oxide", "family": "silicate glasses and oxynitrides", "design": {"base": "Si", "second": "B", "second_percent": 36, "third": "Ti", "third_percent": 15, "fourth": null, "fourth_percent": 0, "nitrogen": 0}, "nominal_atomic_percent": {"B": 12.77, "O": 64.54, "Si": 17.38, "Ti": 5.32}, "method": "One cell of this glass, which learned potentials quenched from the melt and DFT then relaxed. One cell's values scatter about the glass's. Springs kept the hot anions from pairing. So fast a quench leaves more disorder than a real glass has, and the composition may really crystallise or unmix. VASP then calculated the cells in r²SCAN+rVV10 at one k-point, without spin. A cell counts as relaxed if no force is over 0.15 eV/Å. A learned potential proposes how the ions follow a strain or a field, and directions in which it slides are pinned. That can leave one cell's modulus a fifth too high. The moduli are Voigt's averages, an upper bound. Neighbours are counted within 1.32 times the cation's usual distance to its three nearest anions, and their means are over the cations. The mean bond length averages each kind of bond's median. The formation energy is from the elements' crystals and molecules, whose runs had their own cutoff and k-meshes, with no correction. The electrons' responses are plain r²SCAN's. The spectrum is of independent electrons on a finer mesh, with the empty bands raised by HSE06's shift. Tauc's line is fitted where α is 30,000 to 200,000 per cm, and no gap is given where it ends well below the cells' lowest transitions. The index is at 633 nm, from ε∞ in a finite field, with that spectrum's dispersion.", "check_against_measurements": {"summary": "Against measurements on dense films and bulk glasses of oxides and oxynitrides, this method's mean error, and its root-mean-square error in a change, were: density 1% low and 5% (45 cases); Young's modulus 18% low and 21% (29 cases); index 1% high and 3% (34 cases); dielectric constant κ 3% low and 37% (76 cases); Tauc gap 13% low and 23% (31 cases, and 1 with no value). Over amorphous materials of all sorts, they were 1% high and 2% for 50 bond lengths, and 1% high and 13% for 53 coordination numbers. No formation energy or thermal conductivity was compared.", "properties": {"density": {"bar": "met", "least_change_taken_as_resolved": "12%"}, "Young's modulus": {"bar": "missed, with an error in a change of 21% (23% among films), against a bar of 11% and 64% for predicting no change", "least_change_taken_as_resolved": "26%"}, "refractive index": {"bar": "missed, with an error in a change of 4.1% among films, against a bar of 3.5% and 19% for predicting no change", "least_change_taken_as_resolved": "7%"}, "dielectric constant κ": {"bar": "missed, with an error in a change of 37% (45% among films), against a bar of 15% and 90% for predicting no change", "least_change_taken_as_resolved": "57%"}, "Tauc gap": {"bar": "missed, with an error in a change of 23%, against a bar of 9% and 39% for predicting no change", "least_change_taken_as_resolved": "26%"}, "mean bond length": {"bar": "missed, with an error in a change of 2.7% among films, against a bar of 2% and 22% for predicting no change", "least_change_taken_as_resolved": "4%"}, "mean coordination number": {"bar": "missed, with an error in a change of 13% (15% among films), against a bar of 10% and 69% for predicting no change", "least_change_taken_as_resolved": "17%"}}}, "atoms_in_the_cell": {"B": 12, "O": 62, "Si": 17, "Ti": 5}, "density_g_per_cm3": 2.49, "youngs_modulus_gpa": 59.37, "mean_coordination": 3.706, "mean_bond_length_angstrom": 1.583, "formation_energy_ev_per_atom": -2.876, "bulk_modulus_gpa": 44.226, "shear_modulus_gpa": 23.259, "failures": [], "structure_from_the_learned_potential": {"cubic_cell_side_angstrom": 10.679, "positions_angstrom": {"B": [[3.133, 6.481, 5.311], [0.509, 2.833, 9.99], [4.979, 1.225, 1.198], [1.866, 8.562, 0.824], [2.733, 5.35, 9.201], [0.314, 8.265, 2.84], [2.054, 0.943, 9.677], [3.486, 5.282, 3.056], [10.011, 10.607, 6.11], [9.872, 5.912, 6.19], [4.929, 9.151, 3.543], [3.671, 10.091, 5.32]], "O": [[5.132, 4.436, 6.94], [0.243, 2.507, 0.614], [4.735, 0.139, 0.426], [5.112, 8.903, 2.23], [6.802, 1.355, 4.686], [7.853, 7.053, 0.55], [0.275, 8.504, 4.175], [1.804, 6.665, 5.546], [4.219, 10.201, 4.062], [0.453, 0.771, 2.654], [10.635, 3.947, 9.46], [4.719, 2.813, 4.22], [9.481, 9.796, 7.04], [4.036, 6.677, 6.312], [6.74, 2.914, 9.112], [6.039, 5.07, 10.404], [5.494, 0.613, 8.377], [2.729, 4.119, 3.142], [9.296, 0.819, 5.316], [10.076, 0.004, 0.406], [1.922, 0.556, 0.315], [7.69, 1.441, 7.238], [5.627, 1.035, 2.385], [8.396, 3.277, 5.381], [8.017, 8.155, 8.439], [9.763, 7.257, 6.495], [2.407, 1.644, 4.226], [8.156, 3.719, 0.529], [4.255, 5.454, 1.948], [2.894, 0.276, 8.841], [2.796, 9.085, 5.538], [3.769, 2.439, 7.801], [3.972, 0.297, 6.308], [3.2, 4.518, 10.187], [0.962, 8.481, 10.482], [2.654, 4.853, 7.946], [0.192, 2.969, 4.696], [6.57, 6.208, 5.573], [7.882, 9.377, 1.694], [10.038, 4.981, 7.162], [5.498, 8.321, 4.456], [0.655, 10.624, 5.806], [3.187, 8.664, 0.496], [3.596, 6.18, 4.051], [5.673, 8.467, 10.338], [7.622, 7.244, 3.291], [4.667, 2.498, 0.79], [9.791, 5.491, 4.903], [10.452, 6.59, 9.22], [7.677, 8.532, 5.717], [9.923, 7.768, 2.127], [5.896, 6.63, 8.176], [2.846, 3.782, 5.717], [1.497, 8.527, 2.145], [9.276, 3.941, 2.905], [2.354, 6.599, 9.485], [1.185, 8.34, 7.756], [1.298, 2.012, 9.209], [8.416, 1.56, 1.95], [6.76, 3.346, 2.785], [7.619, 0.577, 9.843], [8.269, 5.15, 9.063]], "Si": [[8.319, 7.806, 1.914], [9.592, 3.941, 4.488], [6.879, 7.548, 4.691], [3.141, 3.072, 4.311], [7.307, 4.17, 9.929], [5.452, 6.023, 6.755], [4.007, 0.857, 7.814], [1.084, 7.568, 9.153], [7.982, 1.75, 5.699], [5.976, 2.124, 3.528], [3.622, 3.865, 7.122], [8.189, 3.16, 2.024], [0.529, 0.956, 1.061], [8.663, 8.392, 6.984], [9.883, 5.177, 8.764], [6.885, 1.365, 8.646], [4.669, 9.209, 0.712]], "Ti": [[6.86, 7.308, 9.623], [4.579, 4.315, 0.593], [1.203, 8.353, 5.849], [8.347, 0.164, 0.785], [0.675, 1.259, 4.372]]}}, "structure_relaxed_by_dft": {"cubic_cell_side_angstrom": 10.703, "positions_angstrom": {"B": [[3.137, 6.493, 5.331], [0.512, 2.843, 10.01], [4.993, 1.236, 1.204], [1.87, 8.602, 0.814], [2.725, 5.37, 9.217], [0.31, 8.301, 2.84], [2.062, 0.945, 9.702], [3.494, 5.274, 3.069], [10.037, 10.625, 6.116], [9.885, 5.92, 6.206], [4.941, 9.165, 3.542], [3.689, 10.115, 5.339]], "O": [[5.135, 4.447, 6.972], [0.231, 2.505, 0.61], [4.755, 0.149, 0.426], [5.118, 8.931, 2.223], [6.829, 1.36, 4.702], [7.864, 7.074, 0.548], [0.283, 8.533, 4.184], [1.807, 6.695, 5.575], [4.243, 10.218, 4.081], [0.456, 0.785, 2.666], [10.662, 3.96, 9.482], [4.739, 2.816, 4.248], [9.494, 9.805, 7.031], [4.05, 6.686, 6.328], [6.759, 2.928, 9.14], [6.033, 5.08, 10.425], [5.518, 0.627, 8.398], [2.747, 4.098, 3.154], [9.323, 0.826, 5.334], [10.091, 10.693, 0.426], [1.917, 0.557, 0.321], [7.719, 1.462, 7.26], [5.633, 1.048, 2.399], [8.436, 3.282, 5.388], [8.048, 8.181, 8.467], [9.76, 7.264, 6.507], [2.434, 1.624, 4.251], [8.156, 3.746, 0.546], [4.26, 5.445, 1.955], [2.911, 0.278, 8.869], [2.809, 9.11, 5.557], [3.778, 2.439, 7.825], [3.992, 0.292, 6.334], [3.17, 4.549, 10.229], [0.972, 8.515, 10.487], [2.658, 4.851, 7.969], [0.215, 2.972, 4.7], [6.575, 6.207, 5.579], [7.89, 9.4, 1.705], [10.047, 4.995, 7.188], [5.503, 8.315, 4.445], [0.661, 10.639, 5.813], [3.195, 8.696, 0.49], [3.582, 6.171, 4.069], [5.687, 8.495, 10.35], [7.641, 7.259, 3.298], [4.685, 2.517, 0.801], [9.83, 5.492, 4.916], [10.487, 6.602, 9.239], [7.673, 8.533, 5.737], [9.937, 7.8, 2.135], [5.934, 6.638, 8.192], [2.858, 3.778, 5.735], [1.488, 8.58, 2.136], [9.311, 3.937, 2.91], [2.362, 6.634, 9.471], [1.154, 8.372, 7.758], [1.314, 2.024, 9.232], [8.439, 1.564, 1.948], [6.787, 3.35, 2.81], [7.656, 0.589, 9.859], [8.291, 5.167, 9.102]], "Si": [[8.331, 7.829, 1.918], [9.635, 3.943, 4.494], [6.886, 7.549, 4.697], [3.157, 3.062, 4.333], [7.316, 4.189, 9.96], [5.468, 6.032, 6.776], [4.024, 0.857, 7.838], [1.082, 7.596, 9.159], [8.012, 1.757, 5.715], [5.994, 2.13, 3.549], [3.627, 3.864, 7.145], [8.209, 3.167, 2.035], [0.519, 0.955, 1.068], [8.674, 8.404, 6.996], [9.907, 5.19, 8.793], [6.909, 1.378, 8.669], [4.68, 9.238, 0.702]], "Ti": [[6.882, 7.339, 9.642], [4.569, 4.324, 0.581], [1.213, 8.385, 5.854], [8.358, 0.165, 0.791], [0.695, 1.261, 4.384]]}}, "run_times": ["melt and quench on the learned potential PET-MAD-S 1.6 (with VASP's single points, to correct its pressure), 6 runs (96 to 101 atoms): 5,285 to 8,121 s each on 4 vCPUs (AMD EPYC).", "r²SCAN+rVV10 relaxation in VASP, 6 runs (96 to 101 atoms): 297 to 1,071 s each on 16 vCPUs (AMD EPYC, Intel Xeon).", "r²SCAN response to a field in VASP, 4 runs (96 to 101 atoms): 1,435 to 1,966 s each on 16 vCPUs (AMD EPYC).", "r²SCAN response to a field in VASP (again, by damped steps, as the Born charges had missed their sum rule), 3 runs (96 to 99 atoms): 1,664 to 2,841 s each on 16 vCPUs (AMD EPYC, Intel Xeon).", "r²SCAN+rVV10 force constants in VASP, 4 runs (96 to 101 atoms): 453 to 1,865 s each on 16 vCPUs (AMD EPYC, Intel Xeon).", "r²SCAN+rVV10 elastic constants in VASP, 6 runs (96 to 101 atoms): 713 to 1,434 s each on 16 vCPUs (AMD EPYC, Intel Xeon).", "HSE06 levels in VASP, 4 runs (96 to 101 atoms): 152 to 199 s each on 16 vCPUs (AMD EPYC, Intel Xeon).", "r²SCAN optical spectrum in VASP, 4 runs (96 to 101 atoms): 482 to 641 s each on 16 vCPUs (AMD EPYC)."]}